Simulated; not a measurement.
{"formula": "ZnCrF6", "space_group": "R-3", "property": "Bader charges", "method": {"name": "r²SCAN+U (U = 1 eV on Cr), with Bader's analysis of the density", "program": "our DFT code", "known_error": "In our tests on over 100 crystals, our DFT code's and VASP's mean charges of an element differed by 0.01 e in the median, and by about 0.3 e at most, in perchlorates, where our DFT code's match a calculation with all the electrons."}, "notes": ["A Bader charge is not an oxidation state: in a salt it's usually smaller, and in an alloy it also counts how the atoms share the space.", "Our own script averages the atoms' charges, and gives any maximum of the density on a bond between two like atoms of a non-metal or metalloid to those atoms.", "The remaining notes are on the crystal's structure and ground state.", "In our tests on five chlorides and bromides, the gap in r²SCAN with a U was up to 1.5 eV too narrow. We have tested no fluoride, whose gap may be several eV too narrow.", "r²SCAN+U can choose the wrong magnetic order, or give one to a crystal that really has none."], "structure": {"cell": {"a": 4.98, "c": 13.337}, "sites": [["Zn", "3a", 0, 0, 0], ["Cr", "3b", 0, 0, 0.5], ["F", "18f", 0.0198, 0.3843, 0.2462]], "relaxed_in": "r²SCAN+U (U = 1 eV on Cr)", "starting_structure": "a calculated one from the Materials Project"}, "values": {"mean_charges_e": {"Zn": 1.58, "Cr": 2.36, "F": -0.66}, "mean_basin_volumes_Å3": {"Zn": 8.4, "Cr": 6.3, "F": 13.5}}, "ground_state": {"method": "r²SCAN+U", "program": "our DFT code", "energy_above_hull_meV_per_atom": 0, "magnetic_order": "ferromagnetic"}, "run_times": {"this_property": ["Our DFT code, r²SCAN+U single point with Bader charges (8 atoms, 8×8×8 k-mesh, spin-polarised): 32 s on 4 vCPUs (AMD EPYC)."]}}